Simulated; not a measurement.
{"formula": "Li3ZnNb4O12", "space_group": "P1", "property": "electric field gradients and quadrupole couplings", "method": {"name": "r²SCAN", "program": "dft", "known_error": "In our tests on 74 crystals, 83 quadrupole couplings of various elements lay typically 10% from the measured ones, and within 25% four times in five, though small ones can be far off."}, "notes": ["The gradients are for atoms at rest. Vzz is the tensor's principal value of largest size. A coupling is the size of eQVzz/h, for the isotope's tabulated quadrupole moment Q (Stone, IAEA, INDC(NDS)-0833, 2021). A site's number counts its element's sites in the structure's order."], "caution": "Some of these results are doubtful; see the notes after them.", "values": {"sites": {"Li1": {"Vzz_1e21_V_per_m2": 0.1, "asymmetry": 0.08, "isotope": "7Li", "quadrupole_coupling_size_MHz": 0.095, "highest_NQR_line_MHz": 0.048}, "Li2": {"Vzz_1e21_V_per_m2": 0.12, "asymmetry": 0.08, "isotope": "7Li", "quadrupole_coupling_size_MHz": 0.117, "highest_NQR_line_MHz": 0.058}, "Li3": {"Vzz_1e21_V_per_m2": 0.08, "asymmetry": 0.24, "isotope": "7Li", "quadrupole_coupling_size_MHz": 0.073, "highest_NQR_line_MHz": 0.037}, "Zn": {"Vzz_1e21_V_per_m2": 6.31, "asymmetry": 0.02, "isotope": "67Zn", "quadrupole_coupling_size_MHz": 18.6, "highest_NQR_line_MHz": 5.58}, "Nb1": {"Vzz_1e21_V_per_m2": 2.08, "asymmetry": 0.9, "Vzz_axis": "at 29° to its shortest bond (to O)", "isotope": "93Nb", "quadrupole_coupling_size_MHz": 16.1, "highest_NQR_line_MHz": 2.5}, "Nb2": {"Vzz_1e21_V_per_m2": -2.56, "asymmetry": 0.55, "Vzz_axis": "at 86° to its shortest bond (to O)", "isotope": "93Nb", "quadrupole_coupling_size_MHz": 19.8, "highest_NQR_line_MHz": 3.22}, "Nb3": {"Vzz_1e21_V_per_m2": -3.2, "asymmetry": 0.71, "Vzz_axis": "towards a neighbouring O", "isotope": "93Nb", "quadrupole_coupling_size_MHz": 24.8, "highest_NQR_line_MHz": 3.96}, "Nb4": {"Vzz_1e21_V_per_m2": -3.42, "asymmetry": 0.38, "Vzz_axis": "towards a neighbouring O", "isotope": "93Nb", "quadrupole_coupling_size_MHz": 26.5, "highest_NQR_line_MHz": 4.36}, "O1": {"Vzz_1e21_V_per_m2": -3.38, "asymmetry": 0.85, "isotope": "17O", "quadrupole_coupling_size_MHz": 2.1, "highest_NQR_line_MHz": 0.568}, "O2": {"Vzz_1e21_V_per_m2": -0.95, "asymmetry": 0.73, "isotope": "17O", "quadrupole_coupling_size_MHz": 0.588, "highest_NQR_line_MHz": 0.163}, "O3": {"Vzz_1e21_V_per_m2": -1.54, "asymmetry": 0.42, "isotope": "17O", "quadrupole_coupling_size_MHz": 0.951, "highest_NQR_line_MHz": 0.276}, "O4": {"Vzz_1e21_V_per_m2": 1.24, "asymmetry": 0.72, "isotope": "17O", "quadrupole_coupling_size_MHz": 0.766, "highest_NQR_line_MHz": 0.212}, "O5": {"Vzz_1e21_V_per_m2": -1.43, "asymmetry": 0.16, "isotope": "17O", "quadrupole_coupling_size_MHz": 0.886, "highest_NQR_line_MHz": 0.264}, "O6": {"Vzz_1e21_V_per_m2": -2.05, "asymmetry": 0.29, "isotope": "17O", "quadrupole_coupling_size_MHz": 1.27, "highest_NQR_line_MHz": 0.375}, "O7": {"Vzz_1e21_V_per_m2": -1.32, "asymmetry": 0.92, "isotope": "17O", "quadrupole_coupling_size_MHz": 0.817, "highest_NQR_line_MHz": 0.219}, "O8": {"Vzz_1e21_V_per_m2": -3.38, "asymmetry": 0.54, "isotope": "17O", "quadrupole_coupling_size_MHz": 2.09, "highest_NQR_line_MHz": 0.597}, "O9": {"Vzz_1e21_V_per_m2": -3.01, "asymmetry": 0.79, "isotope": "17O", "quadrupole_coupling_size_MHz": 1.86, "highest_NQR_line_MHz": 0.51}, "O10": {"Vzz_1e21_V_per_m2": -1.88, "asymmetry": 0.23, "isotope": "17O", "quadrupole_coupling_size_MHz": 1.16, "highest_NQR_line_MHz": 0.345}, "O11": {"Vzz_1e21_V_per_m2": -1.49, "asymmetry": 0.88, "isotope": "17O", "quadrupole_coupling_size_MHz": 0.923, "highest_NQR_line_MHz": 0.249}, "O12": {"Vzz_1e21_V_per_m2": -1.23, "asymmetry": 0.75, "isotope": "17O", "quadrupole_coupling_size_MHz": 0.761, "highest_NQR_line_MHz": 0.21}}}, "structure": {"cell": {"a": 5.172, "b": 5.523, "c": 7.558, "alpha": 95.14, "beta": 90.13, "gamma": 90.15}, "sites": [["Li", "1a", 0, 0, 0], ["Li", "1a", 0.0005, 0.0074, 0.5002], ["Li", "1a", 0.4985, 0.4915, 0.0044], ["Zn", "1a", 0.4958, 0.5041, 0.496], ["Nb", "1a", 0.0034, 0.5574, 0.2104], ["Nb", "1a", 0.4974, 0.0747, 0.7185], ["Nb", "1a", 0.5076, 0.0538, 0.2151], ["Nb", "1a", 0.9973, 0.5761, 0.7219], ["O", "1a", 0.1265, 0.5857, 0.4597], ["O", "1a", 0.1787, 0.8962, 0.7653], ["O", "1a", 0.1919, 0.2748, 0.1405], ["O", "1a", 0.3042, 0.7722, 0.1459], ["O", "1a", 0.3115, 0.3958, 0.7669], ["O", "1a", 0.3751, 0.096, 0.4591], ["O", "1a", 0.6212, 0.0906, 0.9617], ["O", "1a", 0.6742, 0.4051, 0.2697], ["O", "1a", 0.6856, 0.7691, 0.6369], ["O", "1a", 0.7985, 0.2771, 0.6438], ["O", "1a", 0.8198, 0.9009, 0.2676], ["O", "1a", 0.8711, 0.5933, 0.9623]], "relaxed_in": "r²SCAN", "starting_structure": "a calculated one from the Materials Project"}, "ground_state": {"method": "r²SCAN", "program": "dft", "energy_above_hull_meV_per_atom": 42, "magnetic_order": "none"}, "notes_on_the_results": {"notes": ["At Nb2, a coarser mesh of k-points changes the gradient by 13%.", "At Nb4, a coarser mesh of k-points changes the gradient by 10%.", "By Löwdin's projections, Nb2's d orbitals hold 3.11 electrons, and dxy + dx²−y² − (dxz + dyz)/2 − dz² is −0.04, with z along the axis of Vzz; Nb3's d orbitals hold 3.10 electrons, and dxy + dx²−y² − (dxz + dyz)/2 − dz² is −0.05, with z along the axis of Vzz; Nb4's d orbitals hold 3.12 electrons, and dxy + dx²−y² − (dxz + dyz)/2 − dz² is −0.05, with z along the axis of Vzz. These counts move charge from anions to cations, so they compare only between sites with like neighbours, and to about 0.03 electron. A positive imbalance makes Vzz more positive, but uneven p orbitals, which aren't counted, often outweigh it.", "At Li1, Li2, Li3, Zn, O1, O2, O3, O4, O5, O6, O7, O8, O9, O10, O11 and O12, a coarser mesh of k-points may change the gradient by up to a quarter, or by 0.04 × 10²¹ V/m² where it is small.", "Where the asymmetry is near 1, Vzz's sign and axis say little.", "The remaining notes are on the crystal's structure and ground state.", "The ground state's Fermi level lies about 0.4 eV above a gap of about 3.3 eV, with 1 electron between them for every 20 atoms. A functional without exact exchange, or a high symmetry, can spread out a carrier that the real crystal traps."]}, "run_times": {"this_property": ["r²SCAN single point with electric field gradients, 2 runs (20 atoms): 42 s (420 k-points) and 94 s (840 k-points) on 16 vCPUs (Intel Xeon).", "r²SCAN single point (20 atoms, 420 k-points): 95 s on 16 vCPUs (Intel Xeon).", "Together these used 62 vCPU-minutes."]}}